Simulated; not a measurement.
{"formula": "Nb12VAl3", "space_group": "Pmmm", "property": "plasma frequency and Fermi velocity", "method": {"name": "r²SCAN", "program": "The DFT code and BoltzTraP2 26.3.1", "known_error": "In our tests on 28 metals, its plasma frequencies missed the measured ones by 13% in the median and were mostly too high, most of all in the magnets Fe and FeSn, at 1.7 and 2.6 times the measured."}, "notes": ["BoltzTraP2 interpolated the bands from 6156 irreducible k-points. The sums over the Fermi surface are at 300 K, without spin–orbit coupling. The plasma frequency is Drude's, unscreened. All electrons are taken to have one mean free path λ, which isn't calculated. Correlations that make electrons heavier are left out.", "These are the figures of the magnetic order that is given, and can change much with that order.", "The remaining notes are on the crystal's structure and ground state.", "r²SCAN can give a metal moments that are too large, or that the real one lacks, and can choose the wrong order."], "caution": "The crystal's structure or ground state is in some doubt; see the notes after the results.", "values": {"plasma_frequency_eV": 2.91, "rms_fermi_velocity_1e5_m_per_s": 2.34, "resistivity_times_mean_free_path_1e-16_ohm_m2": 14.9, "lowest_plasma_frequency_eV": 2.83, "highest_plasma_frequency_eV": 2.99, "resistivity_times_mean_free_path_along_best_axis_1e-16_ohm_m2": 13.6, "resistivity_times_mean_free_path_along_worst_axis_1e-16_ohm_m2": 16.3, "spin_polarisation_of_current_percent": -4}, "structure": {"cell": {"a": 5.168, "b": 5.206, "c": 10.323}, "sites": [["Nb", "2i", 0.2546, 0, 0], ["Nb", "2j", 0.2557, 0, 0.5], ["Nb", "2r", 0, 0.5, 0.123], ["Nb", "2r", 0, 0.5, 0.3749], ["Nb", "4v", 0.5, 0.2549, 0.2481], ["V", "1f", 0.5, 0.5, 0], ["Al", "1h", 0.5, 0.5, 0.5], ["Al", "2q", 0, 0, 0.2507]], "relaxed_in": "r²SCAN", "starting_structure": "a calculated one from the Alexandria database"}, "ground_state": {"method": "r²SCAN", "program": "dft", "energy_above_hull_meV_per_atom": 22, "magnetic_order": "ferromagnetic", "kind_of_order_is_decided_in_this_method": false}, "notes_on_the_results": {"notes": ["The plasma frequency is 2.99 eV along c, 2.92 along a and 2.83 along b, with a root mean square of 2.91.", "The resistivity times λ is 13.6 × 10⁻¹⁶ Ω m² along c, 15.1 along a and 16.3 along b, with a harmonic mean of 14.9.", "The mean plasma frequency is 2.02 eV for the majority spin and 2.10 eV for the minority spin, which add in squares. In these sums the two spins have 0.46 and 0.56 states per eV and atom, with root-mean-square velocities of 2.42 and 2.28 × 10⁵ m/s. With one relaxation time, the current's spin polarisation is 4%, in favour of the minority spin.", "The remaining notes are on the crystal's structure and ground state.", "The magnetic order is undecided, since the lowest states are too close to rank with confidence."]}, "run_times": {"this_property": ["r²SCAN single point with band energies, 27 runs (16 atoms, 320 k-points, spin-polarised): from 27 s (bands at 150 k-points) to 92 s (bands at 513 k-points) on 16 vCPUs, summing to 28 min.", "BoltzTraP2, band interpolation and Boltzmann transport, 5 runs (16 atoms, 24 bands): from 5 s (150 irreducible k-points) to 35 s (2,347 irreducible k-points) on 4 vCPUs (Intel Xeon), summing to 62 s.", "BoltzTraP2, band interpolation and Boltzmann transport (16 atoms, 24 bands, 6,156 irreducible k-points): 3.7 min on 32 vCPUs (AMD EPYC).", "Together these used 9.6 vCPU-hours."]}}